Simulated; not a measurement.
{"formula": "Ag2In3Sn4", "space_group": "C2/m", "property": "Mössbauer parameters", "of": {"nucleus": "119Sn"}, "method": {"name": "r²SCAN", "program": "dft", "known_error": "In our tests its isomer shifts missed 27 measured ones by 0.12 mm/s on average, and its splittings were typically a quarter off, and too large for tin(II)."}, "notes": ["The parameters are for atoms at rest. Velocities are for the γ ray of 23.87 keV. The splitting has the sign of eQVzz, for the excited level's tabulated quadrupole moment Q of −132 mb (Stone, IAEA, INDC(NDS)-0833, 2021). A site's number counts its element's sites in the structure's order.", "The isomer shift is against CaSnO₃ or SnO₂, from the density at the nucleus by a straight line that is fitted to the measured shifts of 27 sites. How well it ranks similar crystals hasn't been tested.", "Spin–orbit coupling is left out, which can move the gradients at and beside In and Sn. In our tests it moved some heavy elements' by next to nothing, and Bi's in Bi₂Se₃ by over half.", "The remaining notes are on the crystal's structure and ground state.", "r²SCAN puts grey tin, the reference for Sn, about 0.1 eV per atom too far below white tin, the metal (against the real difference in Mehl et al., arXiv:2010.07168). So a metal's formation energy can be about 0.1 eV too high for each Sn atom, as our fit to measured intermetallics also finds, with a wide scatter. That changes its energy above the hull only where elemental Sn is a competing phase."], "structure": {"cell": {"a": 12.632, "b": 4.209, "c": 8.779, "beta": 103.25}, "sites": [["Ag", "4i", 0.2773, 0, 0.6108], ["In", "2a", 0, 0, 0], ["In", "4i", 0.368, 0, 0.3114], ["Sn", "4i", 0.0601, 0, 0.3625], ["Sn", "4i", 0.3161, 0, 0.9381]], "relaxed_in": "r²SCAN", "starting_structure": "a calculated one from the Alexandria database"}, "values": {"sites": {"Sn1": {"isomer_shift_mm_per_s": 2.53, "quadrupole_splitting_mm_per_s": 0.42, "Vzz_1e21_V_per_m2": -5.02, "asymmetry": 0.36, "Vzz_axis": "at 49° to its shortest bond (to Ag)"}, "Sn2": {"isomer_shift_mm_per_s": 2.45, "quadrupole_splitting_mm_per_s": 0.27, "Vzz_1e21_V_per_m2": -3.24, "asymmetry": 0.11, "Vzz_axis": "towards a neighbouring Ag"}}, "mean_isomer_shift_mm_per_s": 2.49}, "ground_state": {"method": "r²SCAN", "program": "dft", "energy_above_hull_meV_per_atom": 105, "magnetic_order": "none"}, "notes_on_the_results": {"notes": ["By Löwdin's projections, Sn1's valence shell holds 1.56 s and 2.59 p electrons, of which the p orbital along the axis of Vzz holds 0.94 electrons, and the two across it 0.82 each on average; Sn2's valence shell holds 1.50 s and 2.54 p electrons, of which the p orbital along the axis of Vzz holds 0.92 electrons, and the two across it 0.81 each on average. These counts move charge from anions to cations, so they compare only between sites with like neighbours, and to about 0.03 electron. In our tests an imbalance of under 0.2 electron followed the gradient poorly. In a few test crystals an s electron was worth about +3.6 mm/s of shift, and a p electron −0.4."]}, "run_times": {"this_property": ["r²SCAN single point with electric field gradients, 2 runs (9 atoms): 19 s (900 k-points) and 31 s (1,800 k-points) on 16 vCPUs (AMD EPYC).", "r²SCAN single point (9 atoms, 400 k-points): 12 s on 16 vCPUs (AMD EPYC).", "Together these used 17 vCPU-minutes."]}}